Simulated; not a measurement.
{"material": "Pmn2₁ WTe₂(001) on I-42m V₃S(110)", "family": "joints between two conductors", "design": {"substrate": "V3S", "film": "WTe2", "fit": 1}, "method": "One abrupt interface between two stoichiometric slabs in vacuum, at 0 K, with the film strained to the substrate. Indices are on the axes of each space group's standard setting. Each crystal was relaxed beforehand in r²SCAN+rVV10 in VASP. The learned potential PET-MAD ranked its faces and endings, and with D3 chose the arrangement, and but for magnetic metals and some other magnets set the film's thinning and inner displacements and each slab's far face, which DFT holds as they are. r²SCAN+rVV10 in our DFT code (PAW, 480 eV, dipole correction) relaxed up to 6 Å on each side of the interface, and the same atoms of each slab alone, for up to three pairs of endings. The values are those of the pair with the highest work of separation less the cost of its two cuts, which is the potential's less what the bare slabs gain in DFT.", "check_against_measurements": {"summary": "The works were compared with published values for 30 pairs. The 6 pairs of solid elements, whose values rest on estimated surface energies, were 0.27 J/m² off (root mean square), but the 24 of a metal on a carbide, nitride or boride, mostly measured as liquid drops and then raised by 28% (the median by which the solid metals' calculated surface energies exceed their liquids' measured surface tensions), were 1.3 J/m² too high on average, and their differences hardly beat predicting none (1.15 against 1.26 J/m²). The work functions of 41 faces, nearly all of elements, were 0.31 eV off, and 0.11 eV too low on average. Works between other compounds, and the distance, are unchecked. About a fifth of the library was added after this comparison: most of its magnets, ordered alloys and semimetals, every crystal of over 24 atoms, and those with Pr, Nd or a noble gas.", "properties": {"work of separation": {"bar": "missed, with an error in a change of 1.18 J/m², against a bar of 0.45 and 1.44 for predicting no change", "least_change_taken_as_resolved": "1.45 J/m²"}, "contact potential": {"bar": "missed, with an error in a change of 0.41 eV, against a bar of 0.30 and 0.82 for predicting no change", "least_change_taken_as_resolved": "0.45 eV"}}}, "warnings": ["Nothing tests how far the two crystals would react in time, or whether this interface could be grown. Other faces, endings or oxygen contents can give very different values."], "caution": "Some of these results are doubtful; see the notes after them.", "substrate": {"formula": "V3S", "space_group": "I-42m", "lattice_lengths_A": [9.382, 9.382, 4.521], "face": "(110)", "cells_in_the_ending": 1, "outer_planes_before_relaxing": "V₃, S₂ at 0.7 Å, V at 1.4 Å, V₄ at 2.7 Å", "on_the_relaxed_bare_face": "each element's outermost atom lies at a depth of 0.0 Å for V and 0.1 Å for S", "bare_work_function_eV": 3.61}, "film": {"formula": "WTe2", "space_group": "Pmn2_1", "lattice_lengths_A": [3.497, 6.279, 14.387], "face": "(001)", "cells_in_the_ending": 1, "outer_planes_before_relaxing": "Te, Te at 0.6 Å, W₂ at 2.1 Å", "on_the_relaxed_bare_face": "each element's outermost atom lies at a depth of 0.0 Å for Te and 2.0 Å for W", "note": "The lattice lengths are the unstrained crystal's, and the bare levels the strained film's.", "bare_work_function_eV": 4.61}, "fit": "4 cells of WTe₂(001) on 3 of V₃S(110), with [100] along [1-1-1], in 90.0 Å² and 144 atoms; the film is strained by +4.9% and −2.3% in the plane and −0.9% along its normal", "values": {"work_of_separation_J_per_m2": 1.3, "shortest_distance_across_A": 2.59, "contact_potential_eV": 1.01}, "standard_errors": {}, "definitions": {"work_of_separation_J_per_m2": "The energy to part the interface into two relaxed slabs, with the film still strained.", "shortest_distance_across_A": "The shortest distance between an atom of the substrate and one of the film.", "contact_potential_eV": "The film's work function less the substrate's, on the bare faces that join."}, "search": ["the learned potential PET-MAD, with D3's dispersion, relaxed 32 placings, and has a work of separation of 1.63 J/m² for this one", "V₃S ends, before relaxing and in one cell of its face, in V₃, S₂ at 0.7 Å, V at 1.4 Å, V₄ at 2.7 Å", "WTe₂ ends, before relaxing and in one cell of its face, in Te, Te at 0.6 Å, W₂ at 2.1 Å"], "other_endings": [], "bonding": "shortest distance across 2.59 Å (Te–V, the film's atom first); contacts within 1.17 times their covalent radii and 0.7 Å of both atoms' shortest: Te–V 16.7 per nm² at 2.59–3.38 Å", "structure": {"cell_A": [[-2.261, 6.634, 0.0], [-11.303, -6.634, 0.0], [0.0, 0.0, 38.4]], "symbols": "V V V S S V V V V V V S S V V V V V V S S V V V V V V S S V V V V V V S S V V V V V V S S V V V V V V S S V V V V V V S S V V V V V V S S V V V V V V S S V V V V V V S S V V V V V V S S V V V Te Te W W Te Te Te Te W W Te Te Te Te W W Te Te Te Te W W Te Te Te Te W W Te Te Te Te W W Te Te Te Te W W Te Te Te Te W W Te Te", "substrate_atoms": 96, "positions_from_the_learned_potential_A": [[-1.29, -0.0, 6.85], [-6.74, 2.43, 7.15], [-4.48, 4.2, 7.15], [-4.46, 1.86, 6.98], [-4.46, -1.87, 6.97], [-3.34, -0.0, 7.94], [-5.66, 1.24, 9.19], [-3.4, 5.39, 9.19], [-7.99, 2.59, 9.2], [-5.73, 4.04, 9.2], [-7.82, -0.0, 10.42], [-4.5, -1.9, 11.14], [-4.51, 1.9, 11.14], [-4.52, 4.26, 11.54], [-6.78, 2.37, 11.54], [-5.61, 0.0, 11.83], [-3.35, -0.0, 13.15], [-4.53, 2.37, 13.45], [-4.52, -2.37, 13.45], [-6.77, 1.91, 13.88], [-4.5, 4.74, 13.82], [-1.06, -0.0, 14.58], [-7.93, 1.24, 15.85], [-3.43, -1.24, 15.72], [-5.72, 2.62, 15.81], [-3.42, 3.97, 15.7], [-5.57, -0.03, 17.03], [-4.47, 4.66, 17.63], [-6.71, 1.82, 17.84], [-4.51, -2.49, 18.02], [-4.46, 2.39, 17.96], [-8.03, 0.0, 18.37], [-10.34, -0.0, 6.85], [-2.22, 2.43, 7.15], [-11.26, -2.43, 7.15], [-11.24, -4.77, 6.98], [-2.2, 4.76, 6.97], [-12.38, -0.0, 7.94], [-1.14, 1.24, 9.19], [-10.18, -1.24, 9.19], [-3.47, 2.59, 9.2], [-12.51, -2.59, 9.2], [-3.29, -0.0, 10.42], [-2.24, 4.74, 11.14], [-11.29, -4.74, 11.14], [-11.3, -2.37, 11.54], [-2.26, 2.37, 11.54], [-1.09, 0.0, 11.83], [-12.4, -0.0, 13.15], [-11.3, -4.27, 13.44], [-2.24, 4.28, 13.44], [-2.24, 1.92, 13.85], [-11.28, -1.9, 13.87], [-10.09, -0.0, 14.6], [-3.41, 1.24, 15.74], [-12.45, -1.24, 15.82], [-1.16, 2.6, 15.78], [-10.21, -2.68, 15.77], [-1.03, -0.03, 17.03], [-11.26, -1.9, 17.77], [-2.21, 1.89, 17.75], [-2.2, 4.25, 18.0], [-11.29, -4.29, 18.06], [-3.47, -0.05, 17.98], [-5.82, -0.0, 6.85], [-9.0, -4.21, 7.15], [-6.74, -2.43, 7.15], [-8.98, 1.86, 6.98], [-8.98, -1.87, 6.97], [-7.86, -0.0, 7.94], [-10.18, 1.24, 9.19], [-5.66, -1.24, 9.19], [-10.25, -4.05, 9.2], [-7.99, -2.59, 9.2], [-12.34, -0.0, 10.42], [-9.03, -1.9, 11.14], [-9.03, 1.9, 11.14], [-6.78, -2.37, 11.54], [-9.04, -4.26, 11.54], [-10.14, -0.0, 11.83], [-7.88, 0.0, 13.15], [-9.03, 2.35, 13.45], [-9.04, -2.36, 13.46], [-9.04, -4.72, 13.88], [-6.78, -1.92, 13.9], [-5.59, -0.0, 14.57], [-10.23, -5.45, 15.78], [-7.93, -1.21, 15.83], [-7.89, -3.99, 15.74], [-5.68, -2.6, 15.82], [-10.14, 0.01, 17.04], [-6.75, -1.88, 17.83], [-9.05, -4.68, 17.61], [-9.0, -2.42, 17.96], [-9.0, 2.37, 18.08], [-12.5, 0.04, 18.5], [-5.72, -1.6, 31.55], [-3.2, 0.89, 30.95], [-5.67, 0.27, 29.59], [-7.34, -1.94, 29.4], [-3.59, -0.9, 28.05], [-7.29, -0.06, 27.44], [-4.68, 0.58, 24.54], [-7.46, -1.99, 23.84], [-5.03, -1.16, 22.52], [-3.05, 0.76, 22.36], [-7.01, -0.09, 20.95], [-3.46, -1.0, 20.38], [-13.07, 0.06, 31.55], [-8.29, -4.08, 30.95], [-10.75, -4.7, 29.59], [-1.12, -0.28, 29.4], [-10.94, 0.76, 28.05], [-1.08, 1.6, 27.44], [-10.01, -4.44, 24.25], [-1.05, -0.29, 23.92], [-12.15, 0.18, 22.4], [-8.15, -4.33, 22.33], [-0.57, 1.54, 20.84], [-10.36, 0.66, 20.16], [-6.85, 1.72, 31.55], [-4.33, 4.21, 30.95], [-6.8, 3.59, 29.59], [-8.47, 1.38, 29.4], [-4.72, 2.42, 28.05], [-6.16, -3.38, 27.44], [-6.0, 3.89, 24.36], [-8.43, 1.33, 24.0], [-5.97, 1.84, 22.56], [-4.38, 4.44, 22.31], [-7.99, 3.17, 21.07], [-4.32, 2.36, 20.58], [-11.94, -3.26, 31.55], [-9.42, -0.77, 30.95], [-11.88, -1.39, 29.59], [-2.25, 3.04, 29.4], [-9.81, -2.56, 28.05], [-2.21, 4.91, 27.44], [-11.03, -1.11, 24.47], [-2.32, 3.09, 23.69], [-11.2, -2.79, 22.38], [-9.44, -0.6, 22.35], [-1.94, 4.85, 20.72], [-9.29, -2.64, 20.55]], "relaxed_positions_A": [[-1.29, -0.0, 6.85], [-6.74, 2.43, 7.15], [-4.48, 4.2, 7.15], [-4.46, 1.86, 6.98], [-4.46, -1.87, 6.97], [-3.34, -0.0, 7.94], [-5.66, 1.24, 9.19], [-3.4, 5.39, 9.19], [-7.99, 2.59, 9.2], [-5.73, 4.04, 9.2], [-7.82, -0.0, 10.42], [-4.5, -1.9, 11.14], [-4.51, 1.9, 11.14], [-4.52, 4.26, 11.54], [-6.78, 2.37, 11.54], [-5.61, 0.0, 11.83], [-3.35, 0.0, 13.15], [-4.53, 2.38, 13.44], [-4.53, -2.37, 13.45], [-6.79, 1.91, 13.9], [-4.51, 4.74, 13.88], [-1.07, 0.01, 14.61], [-7.98, 1.25, 15.86], [-3.45, -1.21, 15.78], [-5.72, 2.66, 15.82], [-3.42, 4.01, 15.78], [-5.64, 0.03, 17.07], [-4.48, 4.68, 17.75], [-6.77, 1.91, 17.84], [-4.55, -2.4, 18.1], [-4.51, 2.4, 18.04], [-8.01, 0.06, 18.49], [-10.34, -0.0, 6.85], [-2.22, 2.43, 7.15], [-11.26, -2.43, 7.15], [-11.24, -4.77, 6.98], [-2.2, 4.76, 6.97], [-12.38, -0.0, 7.94], [-1.14, 1.24, 9.19], [-10.18, -1.24, 9.19], [-3.47, 2.59, 9.2], [-12.51, -2.59, 9.2], [-3.29, -0.0, 10.42], [-2.24, 4.74, 11.14], [-11.29, -4.74, 11.14], [-11.3, -2.37, 11.54], [-2.26, 2.37, 11.54], [-1.09, 0.0, 11.83], [-12.4, 0.0, 13.15], [-11.31, -4.25, 13.44], [-2.25, 4.27, 13.45], [-2.25, 1.92, 13.89], [-11.3, -1.9, 13.92], [-10.1, 0.01, 14.61], [-3.45, 1.26, 15.78], [-12.48, -1.22, 15.86], [-1.16, 2.63, 15.83], [-10.22, -2.62, 15.84], [-1.07, 0.02, 17.08], [-11.28, -1.85, 17.83], [-2.26, 1.93, 17.83], [-2.21, 4.33, 18.07], [-11.32, -4.27, 18.15], [-3.5, -0.03, 18.03], [-5.82, -0.0, 6.85], [-9.0, -4.21, 7.15], [-6.74, -2.43, 7.15], [-8.98, 1.86, 6.98], [-8.98, -1.87, 6.97], [-7.86, -0.0, 7.94], [-10.18, 1.24, 9.19], [-5.66, -1.24, 9.19], [-10.25, -4.05, 9.2], [-7.99, -2.59, 9.2], [-12.34, -0.0, 10.42], [-9.03, -1.9, 11.14], [-9.03, 1.9, 11.14], [-6.78, -2.37, 11.54], [-9.04, -4.26, 11.54], [-10.14, 0.0, 11.83], [-7.88, 0.0, 13.15], [-9.05, 2.38, 13.45], [-9.04, -2.36, 13.45], [-9.05, -4.73, 13.88], [-6.79, -1.91, 13.94], [-5.59, 0.01, 14.6], [-10.25, -5.41, 15.8], [-7.97, -1.19, 15.86], [-7.92, -3.97, 15.76], [-5.7, -2.58, 15.88], [-10.15, 0.06, 17.09], [-6.78, -1.86, 17.89], [-9.09, -4.63, 17.66], [-9.03, -2.35, 18.03], [-9.04, 2.36, 18.17], [-12.49, 0.1, 18.56], [-6.03, -1.45, 31.69], [-3.51, 1.04, 31.09], [-5.97, 0.42, 29.73], [-7.65, -1.78, 29.53], [-3.9, -0.75, 28.19], [-7.6, 0.09, 27.57], [-4.8, 0.79, 24.59], [-7.41, -1.78, 23.97], [-4.89, -1.13, 22.68], [-3.1, 1.03, 22.52], [-6.96, 0.15, 21.2], [-3.39, -0.71, 20.53], [-13.37, 0.21, 31.69], [-8.6, -3.93, 31.09], [-11.06, -4.55, 29.73], [-1.43, -0.13, 29.53], [-11.25, 0.91, 28.19], [-1.38, 1.75, 27.57], [-9.98, -4.2, 24.45], [-1.04, -0.03, 24.0], [-12.13, 0.48, 22.53], [-8.18, -4.05, 22.47], [-0.6, 1.78, 20.97], [-10.36, 0.88, 20.33], [-7.16, 1.87, 31.69], [-4.64, 4.36, 31.09], [-7.1, 3.74, 29.73], [-8.78, 1.53, 29.53], [-5.03, 2.57, 28.19], [-6.47, -3.23, 27.57], [-5.91, 4.16, 24.67], [-8.44, 1.62, 24.11], [-6.02, 2.34, 22.7], [-4.39, 4.62, 22.46], [-8.02, 3.4, 21.09], [-4.34, 2.59, 20.68], [-12.24, -3.11, 31.69], [-9.73, -0.62, 31.09], [-12.19, -1.23, 29.73], [-2.56, 3.19, 29.53], [-10.12, -2.41, 28.19], [-2.51, 5.07, 27.57], [-11.05, -0.86, 24.6], [-2.29, 3.31, 23.86], [-11.13, -2.62, 22.55], [-9.43, -0.39, 22.49], [-1.91, 5.09, 20.91], [-9.28, -2.38, 20.67]], "largest_force_eV_per_A": 0.065}, "notes_on_the_results": {"warnings": ["WTe₂ has few states at its Fermi level, which its faces, strain or doping can therefore move, and it's calculated without spin–orbit coupling."]}, "run_times": ["structure search with the learned potential PET-MAD and D3 (144 atoms): 202 s on 16 vCPUs (Intel Xeon).", "r²SCAN+rVV10 relaxation of a slab in our DFT code, 3 runs (48 to 144 atoms): 113 to 1,667 s each on 16 vCPUs (Intel Xeon).", "r²SCAN+rVV10 single point of a slab in our DFT code (144 atoms): 464 s on 60 vCPUs (AMD EPYC).", "r²SCAN+rVV10 single point of a slab in our DFT code, 2 runs (48 to 96 atoms): 185 to 498 s each on 16 vCPUs (Intel Xeon)."]}